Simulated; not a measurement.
{"formula": "NiNF", "space_group": "P-3m1", "property": "infrared spectrum", "method": {"name": "r²SCAN+rVV10, from the harmonic vibrations at Γ and the Born charges, with those charges from Berry phases, and with the electronic permittivity in HSE06", "program": "dft", "known_error": "In our tests of r²SCAN on 200 measured infrared and Raman lines of 41 crystals, half of the frequencies were within 1.6% and nine in ten within 7%, soft ones worst, but no intensity was compared with a measurement; none of those tests was on a magnet."}, "notes": ["In our tests HSE06's electronic permittivity was 5% below the measured one in MnO, and 7 to 25% below PBEsol+U's in four oxides.", "By symmetry, the optical modes are 3A1g + 3Eg, seen in Raman spectra alone; and 2A2u + 2Eu, seen in infrared spectra alone.", "Only a few kinds of bond are examined in naming a mode's motion, so it may also stretch others.", "The lines are at their harmonic, transverse frequencies. Stability away from Γ wasn't calculated. Intensities are areas, averaged over directions and for a mole of the formula as it's written. A relative one has the largest as 100, and is null where symmetry forbids the line. Brackets give the direction of the field that is absorbed. Only the main shares of the kinetic energy are given.", "The remaining notes are on the crystal's structure and ground state.", "Without a U, the gap in r²SCAN+rVV10 of a compound with moments on an open d shell can be several times too narrow.", "r²SCAN+rVV10 can choose the wrong magnetic order, or give one to a crystal that really has none."], "caution": "The crystal's structure or ground state is in some doubt; see the notes after the results.", "values": {"infrared_active_lines": 4, "strongest_line_cm-1": 284, "its_intensity_km_per_mol": 216, "total_intensity_km_per_mol": 445, "highest_polar_longitudinal_frequency_cm-1": 511, "lines": [{"frequency_cm-1": 113, "symmetry": "Eg", "relative_intensity": null, "raman_active": true, "kinetic_energy": "Ni 70%, F 26%"}, {"frequency_cm-1": 210, "symmetry": "A1g", "relative_intensity": null, "raman_active": true, "kinetic_energy": "Ni 74%, F 26%"}, {"frequency_cm-1": 284, "symmetry": "Eu (⊥ c)", "relative_intensity": 100, "raman_active": false, "kinetic_energy": "F 77%", "motion": "stretches Ni–F"}, {"frequency_cm-1": 311, "symmetry": "Eg", "relative_intensity": null, "raman_active": true, "kinetic_energy": "F 74%, Ni 21%", "motion": "stretches Ni–F"}, {"frequency_cm-1": 388, "symmetry": "A2u (∥ c)", "relative_intensity": 42, "raman_active": false, "kinetic_energy": "F 79%, Ni 18%", "motion": "stretches Ni–F"}, {"frequency_cm-1": 425, "symmetry": "Eu (⊥ c)", "relative_intensity": 59, "raman_active": false, "kinetic_energy": "N 72%, Ni 26%", "motion": "shifts N₂ groups"}, {"frequency_cm-1": 458, "symmetry": "A1g", "relative_intensity": null, "raman_active": true, "kinetic_energy": "F 74%, Ni 26%", "motion": "stretches Ni–F"}, {"frequency_cm-1": 503, "symmetry": "A2u (∥ c)", "relative_intensity": 5, "raman_active": false, "kinetic_energy": "N 82%, Ni 18%", "motion": "shifts N₂ groups"}, {"frequency_cm-1": 593, "symmetry": "Eg", "relative_intensity": null, "raman_active": true, "kinetic_energy": "N 91%", "motion": "turns N₂ groups"}, {"frequency_cm-1": 1474, "symmetry": "A1g", "relative_intensity": null, "raman_active": true, "kinetic_energy": "N 100%", "motion": "stretches N–N"}]}, "structure": {"cell": {"a": 2.982, "c": 7.611}, "sites": [["Ni", "2d", "1/3", "2/3", 0.2142], ["N", "2c", 0, 0, 0.082], ["F", "2d", "1/3", "2/3", 0.6471]], "relaxed_in": "r²SCAN+rVV10", "starting_structure": "a calculated one from the Alexandria database"}, "ground_state": {"method": "r²SCAN+rVV10", "program": "dft", "energy_above_hull_meV_per_atom": 152, "magnetic_order": "ferromagnetic", "kind_of_order_is_decided_in_this_method": false}, "notes_on_the_results": {"notes": ["The Born charges, as means over directions and each element's atoms, are 1.65 for Ni, −0.29 for N and −1.36 for F.", "The remaining notes are on the crystal's structure and ground state.", "The magnetic order is undecided, since the lowest states are too close to rank with confidence.", "The gap depends on the order: in r²SCAN+rVV10 and on the same k-points, another state, with opposed spins and no net moment, has a gap that is 0.08 eV wider."]}, "run_times": {"this_property": ["r²SCAN+rVV10 finite-difference Γ-point phonons with their ground state (6 atoms, 735 k-points, spin-polarised): 40 s on 16 vCPUs (Intel Xeon).", "r²SCAN+rVV10 single point with Berry-phase polarisation (6 atoms, 845 k-points, spin-polarised): 11 s on 4 vCPUs (Intel Xeon).", "r²SCAN+rVV10 single point with Berry-phase polarisation, 6 runs (6 atoms, 845 k-points, spin-polarised): 11 to 19 s each on 16 vCPUs (Intel Xeon), summing to 78 s.", "HSE06 single point (6 atoms, 144 k-points, spin-polarised): 17 s on 16 vCPUs (Intel Xeon).", "HSE06 DFPT permittivity and Born charges with their ground state (6 atoms, 144 k-points, further k-points of its own for the field's response, spin-polarised): 2.2 min on 16 vCPUs (Intel Xeon).", "Together these used 71 vCPU-minutes."]}}